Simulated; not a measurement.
{"formula": "Rh4PdZn5", "space_group": "P4/mmm", "property": "orbital make-up of the electronic states", "method": {"name": "r²SCAN, with Löwdin's projections of the states", "program": "our DFT code", "known_error": "In our tests on 61 crystals, our DFT code and VASP agreed within 0.05 eV on a centre and 1 point on a share nine times in ten, but another choice of orbitals often changes a share by 10 to 60% of itself, and typically moves a centre by 0.1 eV, or by 0.3 for an early metal's d and 0.7 for a metal's p."}, "notes": ["Our DFT code projects the states on free atoms' orbitals, made orthogonal by Löwdin's method, and our own script averages over energy, so counts and shares are approximate.", "A shell's centre is the mean energy of the middle 80% of its filled states, over all its element's atoms, and its marks are the means around their 10% and 90% points. Its count includes its share of the bonds, so a formally empty shell has one too.", "In our tests against measurement (in arXiv:1505.05245 and arXiv:2007.11150), r²SCAN put the d states of Zn and Cd 1.6 to 3.2 eV too high.", "Energies are from the Fermi level, and states are counted down to −12 eV, or −17 for Zn 3d. A shell may have gaps between its marks, so its centre is a mean and needn't be a level. Weight in a distant band can pull a mark far out, and the centre too.", "Densities of states are of both spins, and are converged to about 5%, except beside narrow peaks and in dips. Those at the Fermi level are averaged over about 0.1 eV, so beside a steep edge they take in its tail.", "The rest of the states lies in shells that aren't named, such as most elements' outer s, or in no orbital, as between the atoms. Most metals' empty p shells aren't projected on, so their neighbours' counts and shares take in part of that weight."], "values": {"filled_shells": {"Rh 4d": {"electrons_per_atom": 8.7, "centre_eV": -1.94, "lower_mark_eV": -4.7, "upper_mark_eV": -0.5}, "Pd 4d": {"electrons_per_atom": 9.6, "centre_eV": -3.04, "lower_mark_eV": -5.3, "upper_mark_eV": -1.5}, "Zn 3d": {"electrons_per_atom": 10.0, "centre_eV": -6.81, "lower_mark_eV": -7.2, "upper_mark_eV": -5.8}}, "states_at_the_fermi_level_per_eV_per_atom": 0.36, "mean_states_per_eV_per_atom_in_ranges_from_the_fermi_level": {"−1.5 to 0 eV": 1.17, "−0.3 to 0 eV": 0.6, "0 to 0.3 eV": 0.34, "0 to 1.5 eV": 0.24}, "shares_at_the_fermi_level_percent": {"Rh 4d": 67, "Pd 4d": 3, "Zn 3d": 2, "the rest": 27}, "states_at_the_fermi_level_per_eV_per_atom_of_its_element": {"Rh 4d": 0.61, "Pd 4d": 0.11, "Zn 3d": 0.017}}, "structure": {"cell": {"a": 2.994, "c": 14.954}, "sites": [["Rh", "2g", 0, 0, 0.2018], ["Rh", "2g", 0, 0, 0.4011], ["Pd", "1a", 0, 0, 0], ["Zn", "1d", 0.5, 0.5, 0.5], ["Zn", "2h", 0.5, 0.5, 0.1045], ["Zn", "2h", 0.5, 0.5, 0.3016]], "relaxed_in": "r²SCAN", "starting_structure": "a calculated one from the Alexandria database"}, "ground_state": {"method": "r²SCAN", "program": "our DFT code", "energy_above_hull_meV_per_atom": 1, "magnetic_order": "none"}, "notes_on_the_results": {"notes": ["Within 1.5 eV of the Fermi level the density of states, per eV and atom and averaged over about 0.1 eV, is highest (1.58) at −0.50 eV. Within 1.5 eV of the Fermi level it is lowest (0.16) at +0.95 eV."]}, "run_times": {"this_property": ["Our DFT code, r²SCAN single point with density of states (10 atoms, 432 k-points, 2,420-point k-mesh for the density of states): 14 s on 16 vCPUs (AMD EPYC)."]}}